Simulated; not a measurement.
{"formula": "Y6MoO12", "space_group": "R-3", "property": "point defect", "of": {"defect": "interstitial H"}, "method": {"name": "r²SCAN supercell at one k-point, searched from several starting structures in PBEsol, corrected for its size, and set against HSE06's band edges, with the energies of the states that are stable or nearly so from a larger supercell of 152 atoms", "program": "VASP 6.6.1, with our DFT code for the band edges and the permittivity, and pydefect 0.10.1 for the correction", "known_error": "This sort of defect wasn't checked systematically, but donors' levels deeper than 0.1 eV were 0.4 eV from measured ones on average, and anion vacancies' 0.6 eV; formation energies were 0.5 eV off for Schottky and Frenkel pairs, nearly all in halides, and a like calculation of neutral oxygen vacancies was 0.8 eV off; those tests had no larger supercell."}, "notes": ["Charges from +1 to −1 were calculated, in a supercell of 76 atoms whose images lie 9.8 Å apart. There, at one mean-value k-point, away from Γ, VASP relaxed 20 defect structures with PBEsol, and then, with r²SCAN, the best at each charge that the defect held. A relaxation stops, often at its first step in the second functional, once it is predicted to gain under 4 meV more in the first or 8 meV in the second, and that gain is counted. One that runs out of steps may have up to 50 meV left. The size correction (after Kumagai and Oba) uses a static permittivity of 18 to 32 by axis.", "Only its likeliest places were calculated, so a lower one may have been missed. Only the nearest neighbours are listed, so longer bonds may be left out. In such a compound of Mo, HSE06's gap may be too wide as well as too narrow, and the levels' depths err with it. The edges' error also passes into the formation energies of charged states, and of those with a shallow or localised carrier.", "The remaining notes are on the crystal's structure and ground state.", "The gap in r²SCAN is typically 20 to 30% too narrow, by our tests."], "structure": {"cell": {"a": 9.75, "c": 9.326}, "sites": [["Y", "18f", 0.0424, 0.2551, 0.6439], ["Mo", "3a", 0, 0, 0], ["O", "18f", 0.032, 0.2235, 0.4003], ["O", "18f", 0.038, 0.1828, 0.8879]], "relaxed_in": "r²SCAN", "starting_structure": "a calculated one from the Materials Cloud three-dimensional crystals database, as copied in the data set Massive Atomic Diversity"}, "values": {"host_band_gap_eV": 3.64, "stable_charges": [1, 0], "further_charges_may_be_stable": true, "transition_levels": [{"charges": "+1/0", "above_valence_band_eV": 2.6, "below_conduction_band_eV": 1.04, "kind": "electron localised at the defect"}], "formation_energy_with_fermi_level_at_valence_band_top_eV": {"+1": -2.0, "0": 0.61, "-1": 5.21}, "formation_energy_with_fermi_level_in_mid_gap_eV": -0.18, "growth_for_these_energies": {"favours_the_defect": "most", "chemical_potentials_from_elements_at_0_K_eV": {"H": -0.71}, "in_equilibrium_with": ["H₂ gas at 1000 K and 1 bar"]}, "unpaired_electrons": {"+1": 0, "0": 1}, "capture_of_a_carrier": {"charge_before": 0, "captures": "hole", "zero_phonon_line_eV": 2.6, "relaxation_energy_eV": 0.88, "mean_phonon_energy_meV": 72, "huang_rhys_factor": 12.2, "classical_barrier_to_nonradiative_capture_eV": 0.85, "emission_peak_if_radiative_eV": 1.73, "emission_width_at_300_K_eV": 0.63}}, "ground_state": {"method": "r²SCAN", "program": "our DFT code", "energy_above_hull_meV_per_atom": 0, "magnetic_order": "none"}, "notes_on_the_results": {"notes": ["Aligned by the mean electrostatic potential, HSE06's valence-band top lies 0.75 eV below r²SCAN's, and its conduction-band bottom 0.26 eV above r²SCAN's, whose gap is 2.64 eV with the supercell's settings. Unless it is said below, a deep level stays put while those edges move, so its depth changes by that edge's shift.", "With r²SCAN, VASP also relaxed the states that are stable or nearly so in a larger supercell, of 152 atoms whose images lie 12.9 Å apart, and corrected them likewise. That changed their energies by −0.02 eV at +1 and −0.01 eV at 0 with the electron trapped. The results include those changes, while the structures, the relaxation that follows a capture and any other state's energy are the first cell's. Counting from the valence-band top, the first cell alone gave (+1/0) at 2.60 eV.", "At the level (+1/0) the electron is localised on a single Mo (one with 6 O neighbours). Its energy is taken from the orbital that it fills, in the distorted cell with that orbital empty, since r²SCAN would spread it out, and moves with the conduction-band bottom from r²SCAN to HSE06. It isn't known whether the defect can turn negative, since no starting structure put a second electron into the first one's distortion.", "At a charge of +1, it has 1 O at 0.98 Å. At a charge of 0 the defect has the localised electron. 70% of its orbital is on one Mo, with 19% in all on three O nearby. The Mo's 6 bonds to O, of 1.81 to 2.21 Å, change by between −0.01 and +0.10 Å.", "At a charge of 0 the defect can capture a hole from the valence-band top, which frees 2.60 eV. The atoms then move, by 1.6 amu^½ Å in mass-weighted distance, and give 0.88 eV to phonons, so the emission peaks at 1.73 eV. Of that relaxation, 0.31 eV is the correction for the cell's size, mostly for the ions' polarisation beyond it. The motion and its forces are only those within the cell. By the forces that set off that motion, the phonons' mean energy is 72 meV, and so the Huang–Rhys factor is 12. That makes the band 0.59 eV wide at half its height in the cold, and 0.63 eV at 300 K. The two states' parabolas cross 0.85 eV up, which is the classical barrier to capture without light. Any error in HSE06's gap passes into these energies. Stiff modes rule the phonons' mean energy, so the Huang–Rhys factor is a lower bound. The hole is taken from its band's edge, though by this method it first traps itself in this crystal, by 0.74 eV, which would lower the zero-phonon line by as much. In our tests in GaN, this method's emission peaks were 0.15 to 0.9 eV too low.", "By this method an electron also traps itself in the perfect crystal, by 0.79 eV, so no more than the rest of its depth binds it to the defect.", "H₂ is taken as no richer than at 1000 K and 1 bar, and all else is at 0 K. Steam and hydrogen's other gaseous compounds are counted only as solids at 0 K, so in a crystal that hydrogen reduces easily the true formation energy is higher. With the Fermi level less than 2.00 eV above the valence-band top its energy is below zero, so it would form until it had pushed the Fermi level back."]}, "run_times": {"this_property": ["Our DFT code, r²SCAN single point (19 atoms, 54 k-points): 7 s on 4 vCPUs (Intel Xeon 6975P-C).", "Our DFT code, HSE06 single point with band energies (19 atoms, 54 k-points, bands at 5 k-points): 1.8 min on 16 vCPUs (AMD EPYC).", "Our DFT code, r²SCAN single point with band energies (19 atoms, 100 k-points, bands at 4 k-points): 10 s on 4 vCPUs (Intel Xeon Platinum 8488C).", "Our DFT code, r²SCAN DFPT Γ-point phonons, permittivity and Born charges with their ground state (19 atoms, 81 k-points, further k-points of its own for the field's response): 40 s on 16 vCPUs (AMD EPYC).", "pydefect, finite-size charge corrections, 26 runs: 2 to 4 s each on 4 vCPUs (AMD EPYC), summing to 75 s.", "Its runs, timed or not, include those on the perfect crystal, and any on an element, but not those behind its hull of competing phases."]}}